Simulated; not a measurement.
{"material": "amorphous Si₀.₉B₀.₁O₁.₉₅ on 4H-SiC", "family": "amorphous insulators on GaN and silicon carbide", "design": {"channel": "4H-SiC", "host": "Si", "guest": "B", "share": 0.1, "nitrogen": 0}, "what": "one periodic stack of amorphous Si₀.₉B₀.₁O₁.₉₅ and 4H-SiC(0001), with two interfaces", "formula": "B4C120H24O84Si153", "method": "Quenched from the melt with the learned potential PET-MAD, and partly relaxed in r²SCAN with the channel's inner planes held. The barriers use this stack's line-up, HSE06 edges for the channel, and dielectric-dependent PBE0 edges for the vibrating glass. The channel is two mirrored halves, whose backs are capped with hydrogen and face each other across a gap.", "check_against_measurements": {"summary": "Barriers for holes were compared with 18 photoemission values from three groups, mostly of simple oxides on GaN. A change of insulator within one group's values was 0.63 eV off, against 1.03 eV for predicting no change, but among the metal oxides alone it was hardly better than predicting no change. Barriers for electrons failed the same check (1.6 eV off, no better than no change), and oxynitrides, the interface's own dipole and the other properties are unchecked.", "properties": {"barrier for holes": {"bar": "missed, with an error in a change of 0.63 eV, where 0.5 was allowed and predicting no change gives 1.03", "least_change_taken_as_resolved": "0.65 eV"}}, "failed": {"barrier for electrons": "an error in a change of 1.63 eV, against a bar of 0.50 and 1.60 for predicting no change"}}, "known_limit": "Against 12 measured cases on GaN and SiC, ten of this method's conduction edges were within about 0.8 eV, as often high as low. MgO's was about 3 eV too low, and that of an oxide of Al and Ti 1.5 eV too high. So a change in the barrier for electrons between insulators was no better than predicting none.", "caveats": ["By our own rule, a cell is partly crystallised if its cations' strongest Bragg peak is over half a perfect crystal's. Glassy ones have 0.15 to 0.4 of it, and some lie between.", "The hybrid's gaps of these glasses can miss those of real films by about 2 eV either way. Silica's is 9.9 eV against a measured 8.9 (Afanas'ev and Stesmans, 2000), and MgO's barriers on GaN are 2.3 eV for holes and 0.1 for electrons, against a measured 1.2 and 2.8 (Supardan and colleagues, 2019)."], "against_photoemission": "This very pair wasn't compared. In the check's SiO₂ on 4H-SiC, the insulator's conduction edge over the channel's valence edge is 0.13 eV above one group's measured value, and the barrier for holes is 0.88 eV above one group's measured value. This design may miss by another amount.", "quench_ps": 13.8, "partly_crystallised": false, "strongest_bragg_peak_of_the_cations": 0.196, "barriers_ev": {"electrons": 3.576, "holes": 3.307}, "r2scan_gap_at_one_k_point_ev": 1.935, "largest_force_left_ev_angstrom": 0.039, "structure_from_learned_potential": {"lattice_angstrom": [[9.228, 5.328, 0.0], [-9.228, 5.328, 0.0], [0.0, 0.0, 46.31]], "sites_fractional": [["Si", 0.9987, 0.5016, 0.5899], ["Si", 0.1651, 0.8308, 0.5902], ["Si", 0.992, 0.9917, 0.5918], ["Si", 0.1591, 0.3305, 0.5939], ["Si", 0.3264, 0.665, 0.5914], ["Si", 0.3397, 0.169, 0.593], ["Si", 0.4994, 0.5001, 0.5912], ["Si", 0.6584, 0.832, 0.5955], ["Si", 0.4972, 0.006, 0.5944], ["Si", 0.6644, 0.3357, 0.5899], ["Si", 0.8309, 0.6662, 0.5897], ["Si", 0.8331, 0.166, 0.5915], ["C", 0.1644, 0.6656, 0.5759], ["C", 0.332, 0.0003, 0.5785], ["C", 0.165, 0.1645, 0.581], ["C", 0.3296, 0.4972, 0.58], ["C", 0.4963, 0.8359, 0.5807], ["C", 0.4991, 0.3352, 0.5768], ["C", 0.6637, 0.6703, 0.5785], ["C", 0.8267, 0.9958, 0.5789], ["C", 0.6652, 0.1677, 0.5792], ["C", 0.8312, 0.4993, 0.5771], ["C", 0.9984, 0.8311, 0.5774], ["C", 0.998, 0.3331, 0.5779], ["Si", 0.1666, 0.6665, 0.5364], ["Si", 0.3335, 0.0001, 0.5377], ["Si", 0.1665, 0.1664, 0.5385], ["Si", 0.3322, 0.499, 0.538], ["Si", 0.4997, 0.8344, 0.5385], ["Si", 0.4997, 0.3336, 0.5368], ["Si", 0.666, 0.6682, 0.5376], ["Si", 0.8313, 0.9984, 0.5379], ["Si", 0.6662, 0.1666, 0.5377], ["Si", 0.8329, 0.4996, 0.5366], ["Si", 0.9998, 0.8331, 0.5369], ["Si", 0.0, 0.3333, 0.5373], ["C", 0.1667, 0.5, 0.5239], ["C", 0.3333, 0.8333, 0.5239], ["C", 0.1667, 1.0, 0.5239], ["C", 0.3333, 0.3333, 0.5239], ["C", 0.5, 0.6667, 0.5239], ["C", 0.5, 0.1667, 0.5239], ["C", 0.6667, 0.5, 0.5239], ["C", 0.8333, 0.8333, 0.5239], ["C", 0.6667, 1.0, 0.5239], ["C", 0.8333, 0.3333, 0.5239], ["C", 0.0, 0.6667, 0.5239], ["C", 0.0, 0.1667, 0.5239], ["Si", 0.1667, 0.5, 0.483], ["Si", 0.3333, 0.8333, 0.483], ["Si", 0.1667, 1.0, 0.483], ["Si", 0.3333, 0.3333, 0.483], ["Si", 0.5, 0.6667, 0.483], ["Si", 0.5, 0.1667, 0.483], ["Si", 0.6667, 0.5, 0.483], ["Si", 0.8333, 0.8333, 0.483], ["Si", 0.6667, 1.0, 0.483], ["Si", 0.8333, 0.3333, 0.483], ["Si", 0.0, 0.6667, 0.483], ["Si", 0.0, 0.1667, 0.483], ["C", 0.1667, 0.6667, 0.4694], ["C", 0.3333, 0.0, 0.4694], ["C", 0.1667, 0.1667, 0.4694], ["C", 0.3333, 0.5, 0.4694], ["C", 0.5, 0.8333, 0.4694], ["C", 0.5, 0.3333, 0.4694], ["C", 0.6667, 0.6667, 0.4694], ["C", 0.8333, 0.0, 0.4694], ["C", 0.6667, 0.1667, 0.4694], ["C", 0.8333, 0.5, 0.4694], ["C", 0.0, 0.8333, 0.4694], ["C", 0.0, 0.3333, 0.4694], ["Si", 0.1667, 0.6667, 0.4286], ["Si", 0.3333, 0.0, 0.4286], ["Si", 0.1667, 0.1667, 0.4286], ["Si", 0.3333, 0.5, 0.4286], ["Si", 0.5, 0.8333, 0.4286], ["Si", 0.5, 0.3333, 0.4286], ["Si", 0.6667, 0.6667, 0.4286], ["Si", 0.8333, 0.0, 0.4286], ["Si", 0.6667, 0.1667, 0.4286], ["Si", 0.8333, 0.5, 0.4286], ["Si", 0.0, 0.8333, 0.4286], ["Si", 0.0, 0.3333, 0.4286], ["C", 1.0, 0.5, 0.4152], ["C", 0.1667, 0.8333, 0.4152], ["C", 0.0, 0.0, 0.4152], ["C", 0.1667, 0.3333, 0.4152], ["C", 0.3333, 0.6667, 0.4152], ["C", 0.3333, 0.1667, 0.4152], ["C", 0.5, 0.5, 0.4152], ["C", 0.6667, 0.8333, 0.4152], ["C", 0.5, 1.0, 0.4152], ["C", 0.6667, 0.3333, 0.4152], ["C", 0.8333, 0.6667, 0.4152], ["C", 0.8333, 0.1667, 0.4152], ["Si", 1.0, 0.5, 0.3743], ["Si", 0.1667, 0.8333, 0.3743], ["Si", 0.0, 0.0, 0.3743], ["Si", 0.1667, 0.3333, 0.3743], ["Si", 0.3333, 0.6667, 0.3743], ["Si", 0.3333, 0.1667, 0.3743], ["Si", 0.5, 0.5, 0.3743], ["Si", 0.6667, 0.8333, 0.3743], ["Si", 0.5, 1.0, 0.3743], ["Si", 0.6667, 0.3333, 0.3743], ["Si", 0.8333, 0.6667, 0.3743], ["Si", 0.8333, 0.1667, 0.3743], ["C", 0.1667, 0.6667, 0.3607], ["C", 0.3333, 0.0, 0.3607], ["C", 0.1667, 0.1667, 0.3607], ["C", 0.3333, 0.5, 0.3607], ["C", 0.5, 0.8333, 0.3607], ["C", 0.5, 0.3333, 0.3607], ["C", 0.6667, 0.6667, 0.3607], ["C", 0.8333, 0.0, 0.3607], ["C", 0.6667, 0.1667, 0.3607], ["C", 0.8333, 0.5, 0.3607], ["C", 0.0, 0.8333, 0.3607], ["C", 0.0, 0.3333, 0.3607], ["H", 0.1667, 0.6667, 0.3376], ["H", 0.3333, 0.0, 0.3376], ["H", 0.1667, 0.1667, 0.3376], ["H", 0.3333, 0.5, 0.3376], ["H", 0.5, 0.8333, 0.3376], ["H", 0.5, 0.3333, 0.3376], ["H", 0.6667, 0.6667, 0.3376], ["H", 0.8333, 0.0, 0.3376], ["H", 0.6667, 0.1667, 0.3376], ["H", 0.8333, 0.5, 0.3376], ["H", 0.0, 0.8333, 0.3376], ["H", 0.0, 0.3333, 0.3376], ["Si", 0.0086, 0.5028, 0.9987], ["Si", 0.1624, 0.8341, 0.9994], ["Si", 0.0002, 0.0041, 0.0016], ["Si", 0.1691, 0.3391, 0.9997], ["Si", 0.3329, 0.667, 0.9992], ["Si", 0.3318, 0.1735, 0.9989], ["Si", 0.5016, 0.5031, 0.007], ["Si", 0.6734, 0.8453, 0.998], ["Si", 0.4976, 0.0046, 0.9995], ["Si", 0.671, 0.3347, 0.9996], ["Si", 0.8427, 0.6717, 0.9999], ["Si", 0.8367, 0.1696, 0.0017], ["C", 0.1691, 0.6711, 0.0136], ["C", 0.3301, 0.0038, 0.0124], ["C", 0.1677, 0.1717, 0.0135], ["C", 0.3361, 0.503, 0.0148], ["C", 0.502, 0.8364, 0.0116], ["C", 0.5034, 0.3359, 0.0133], ["C", 0.671, 0.6724, 0.0109], ["C", 0.8339, 0.0022, 0.0153], ["C", 0.6673, 0.1683, 0.0137], ["C", 0.8381, 0.5021, 0.0123], ["C", 0.0011, 0.8375, 0.0147], ["C", 0.0029, 0.3369, 0.0142], ["Si", 0.1669, 0.6676, 0.0541], ["Si", 0.332, 0.0002, 0.0538], ["Si", 0.1665, 0.1673, 0.0543], ["Si", 0.3331, 0.5002, 0.0554], ["Si", 0.5005, 0.8344, 0.0535], ["Si", 0.5002, 0.3328, 0.0549], ["Si", 0.6681, 0.6688, 0.0544], ["Si", 0.8331, 0.0003, 0.055], ["Si", 0.6669, 0.1668, 0.0544], ["Si", 0.8351, 0.5002, 0.0538], ["Si", 0.0007, 0.834, 0.0548], ["Si", 0.0005, 0.334, 0.0545], ["C", 0.1667, 0.5, 0.0678], ["C", 0.3333, 0.8333, 0.0678], ["C", 0.1667, 1.0, 0.0678], ["C", 0.3333, 0.3333, 0.0678], ["C", 0.5, 0.6667, 0.0678], ["C", 0.5, 0.1667, 0.0678], ["C", 0.6667, 0.5, 0.0678], ["C", 0.8333, 0.8333, 0.0678], ["C", 0.6667, 1.0, 0.0678], ["C", 0.8333, 0.3333, 0.0678], ["C", 0.0, 0.6667, 0.0678], ["C", 0.0, 0.1667, 0.0678], ["Si", 0.1667, 0.5, 0.1087], ["Si", 0.3333, 0.8333, 0.1087], ["Si", 0.1667, 1.0, 0.1087], ["Si", 0.3333, 0.3333, 0.1087], ["Si", 0.5, 0.6667, 0.1087], ["Si", 0.5, 0.1667, 0.1087], ["Si", 0.6667, 0.5, 0.1087], ["Si", 0.8333, 0.8333, 0.1087], ["Si", 0.6667, 1.0, 0.1087], ["Si", 0.8333, 0.3333, 0.1087], ["Si", 0.0, 0.6667, 0.1087], ["Si", 0.0, 0.1667, 0.1087], ["C", 0.1667, 0.6667, 0.1224], ["C", 0.3333, 0.0, 0.1224], ["C", 0.1667, 0.1667, 0.1224], ["C", 0.3333, 0.5, 0.1224], ["C", 0.5, 0.8333, 0.1224], ["C", 0.5, 0.3333, 0.1224], ["C", 0.6667, 0.6667, 0.1224], ["C", 0.8333, 0.0, 0.1224], ["C", 0.6667, 0.1667, 0.1224], ["C", 0.8333, 0.5, 0.1224], ["C", 0.0, 0.8333, 0.1224], ["C", 0.0, 0.3333, 0.1224], ["Si", 0.1667, 0.6667, 0.1631], ["Si", 0.3333, 0.0, 0.1631], ["Si", 0.1667, 0.1667, 0.1631], ["Si", 0.3333, 0.5, 0.1631], ["Si", 0.5, 0.8333, 0.1631], ["Si", 0.5, 0.3333, 0.1631], ["Si", 0.6667, 0.6667, 0.1631], ["Si", 0.8333, 0.0, 0.1631], ["Si", 0.6667, 0.1667, 0.1631], ["Si", 0.8333, 0.5, 0.1631], ["Si", 0.0, 0.8333, 0.1631], ["Si", 0.0, 0.3333, 0.1631], ["C", 1.0, 0.5, 0.1766], ["C", 0.1667, 0.8333, 0.1766], ["C", 0.0, 0.0, 0.1766], ["C", 0.1667, 0.3333, 0.1766], ["C", 0.3333, 0.6667, 0.1766], ["C", 0.3333, 0.1667, 0.1766], ["C", 0.5, 0.5, 0.1766], ["C", 0.6667, 0.8333, 0.1766], ["C", 0.5, 1.0, 0.1766], ["C", 0.6667, 0.3333, 0.1766], ["C", 0.8333, 0.6667, 0.1766], ["C", 0.8333, 0.1667, 0.1766], ["Si", 1.0, 0.5, 0.2175], ["Si", 0.1667, 0.8333, 0.2175], ["Si", 0.0, 0.0, 0.2175], ["Si", 0.1667, 0.3333, 0.2175], ["Si", 0.3333, 0.6667, 0.2175], ["Si", 0.3333, 0.1667, 0.2175], ["Si", 0.5, 0.5, 0.2175], ["Si", 0.6667, 0.8333, 0.2175], ["Si", 0.5, 1.0, 0.2175], ["Si", 0.6667, 0.3333, 0.2175], ["Si", 0.8333, 0.6667, 0.2175], ["Si", 0.8333, 0.1667, 0.2175], ["C", 0.1667, 0.6667, 0.2311], ["C", 0.3333, 0.0, 0.2311], ["C", 0.1667, 0.1667, 0.2311], ["C", 0.3333, 0.5, 0.2311], ["C", 0.5, 0.8333, 0.2311], ["C", 0.5, 0.3333, 0.2311], ["C", 0.6667, 0.6667, 0.2311], ["C", 0.8333, 0.0, 0.2311], ["C", 0.6667, 0.1667, 0.2311], ["C", 0.8333, 0.5, 0.2311], ["C", 0.0, 0.8333, 0.2311], ["C", 0.0, 0.3333, 0.2311], ["H", 0.1667, 0.6667, 0.2542], ["H", 0.3333, 0.0, 0.2542], ["H", 0.1667, 0.1667, 0.2542], ["H", 0.3333, 0.5, 0.2542], ["H", 0.5, 0.8333, 0.2542], ["H", 0.5, 0.3333, 0.2542], ["H", 0.6667, 0.6667, 0.2542], ["H", 0.8333, 0.0, 0.2542], ["H", 0.6667, 0.1667, 0.2542], ["H", 0.8333, 0.5, 0.2542], ["H", 0.0, 0.8333, 0.2542], ["H", 0.0, 0.3333, 0.2542], ["Si", 0.099, 0.3571, 0.7662], ["Si", 0.1522, 0.6371, 0.7438], ["Si", 0.0558, 0.2145, 0.9068], ["O", 0.3148, 0.6355, 0.9655], ["O", 0.987, 0.0084, 0.9665], ["Si", 0.1554, 0.6624, 0.6386], ["O", 0.4132, 0.3746, 0.8249], ["O", 0.4602, 0.8974, 0.9166], ["Si", 0.1235, 0.9017, 0.8437], ["O", 0.8764, 0.5412, 0.8751], ["O", 0.6026, 0.6971, 0.6857], ["O", 0.0147, 0.6527, 0.7344], ["O", 0.6948, 0.9762, 0.7925], ["O", 0.2661, 0.9141, 0.86], ["O", 0.9584, 0.3208, 0.7851], ["O", 0.9891, 0.7136, 0.9213], ["O", 0.1603, 0.6733, 0.673], ["O", 0.2966, 0.656, 0.6262], ["O", 0.5453, 0.9893, 0.84], ["O", 0.111, 0.4707, 0.7422], ["O", 0.5554, 0.6513, 0.8145], ["Si", 0.54, 0.5487, 0.9037], ["O", 0.2989, 0.2036, 0.7804], ["O", 0.1828, 0.6906, 0.7768], ["O", 0.6353, 0.8216, 0.6315], ["O", 0.0737, 0.3603, 0.9203], ["O", 0.3841, 0.184, 0.6267], ["O", 0.891, 0.989, 0.7232], ["O", 0.3034, 0.766, 0.8201], ["O", 0.6281, 0.9456, 0.7357], ["O", 0.1837, 0.0886, 0.7158], ["Si", 0.0528, 0.0688, 0.7368], ["Si", 0.9823, 0.2367, 0.6491], ["O", 0.6902, 0.5234, 0.6724], ["Si", 0.8018, 0.2906, 0.6893], ["O", 0.8053, 0.4332, 0.9249], ["Si", 0.8436, 0.5311, 0.7339], ["Si", 0.2627, 0.0513, 0.6899], ["O", 0.1857, 0.1837, 0.9163], ["Si", 0.3395, 0.224, 0.9296], ["O", 0.0714, 0.1391, 0.8138], ["Si", 0.9931, 0.1, 0.8457], ["O", 0.9958, 0.74, 0.8376], ["O", 0.1309, 0.3215, 0.6292], ["O", 0.8004, 0.4388, 0.7649], ["B", 0.709, 0.3112, 0.9379], ["O", 0.7066, 0.5454, 0.8351], ["B", 0.9999, 0.7413, 0.95], ["O", 0.7651, 0.6255, 0.7238], ["O", 0.843, 0.1577, 0.9667], ["O", 0.7123, 0.6111, 0.9079], ["B", 0.549, 0.6246, 0.7851], ["O", 0.1615, 0.8074, 0.6251], ["O", 0.0499, 0.9808, 0.7658], ["Si", 0.6957, 0.0648, 0.8211], ["B", 0.3073, 0.7781, 0.7912], ["Si", 0.3879, 0.7294, 0.9061], ["O", 0.8766, 0.8141, 0.6773], ["Si", 0.9866, 0.9619, 0.66], ["O", 0.6579, 0.215, 0.6694], ["Si", 0.5811, 0.8821, 0.7677], ["O", 0.0379, 0.9804, 0.8575], ["O", 0.9022, 0.0705, 0.9184], ["O", 0.1877, 0.9714, 0.8122], ["O", 0.4403, 0.8074, 0.6732], ["O", 0.7139, 0.9711, 0.6808], ["Si", 0.869, 0.5766, 0.8415], ["Si", 0.5473, 0.5266, 0.8368], ["Si", 0.4912, 0.0456, 0.9309], ["O", 0.8695, 0.6847, 0.9652], ["O", 0.0844, 0.2245, 0.7476], ["Si", 0.1648, 0.4954, 0.9448], ["O", 0.0317, 0.5027, 0.9639], ["O", 0.2282, 0.6187, 0.918], ["O", 0.6539, 0.18, 0.9247], ["O", 0.4562, 0.3922, 0.9209], ["O", 0.5232, 0.5025, 0.6265], ["Si", 0.6696, 0.5088, 0.6387], ["O", 0.3845, 0.7497, 0.8714], ["O", 0.1834, 0.3676, 0.9656], ["O", 0.416, 0.1778, 0.6775], ["O", 0.6566, 0.3526, 0.6268], ["O", 0.1315, 0.82, 0.9642], ["O", 0.8099, 0.1899, 0.7147], ["O", 0.5713, 0.7262, 0.7655], ["O", 0.4824, 0.0129, 0.9653], ["Si", 0.856, 0.0254, 0.9513], ["O", 0.3002, 0.929, 0.6994], ["Si", 0.1484, 0.0713, 0.7931], ["O", 0.0114, 0.522, 0.6253], ["Si", 0.3626, 0.367, 0.7915], ["O", 0.2924, 0.7152, 0.7232], ["O", 0.3861, 0.1062, 0.9199], ["Si", 0.5115, 0.175, 0.6492], ["O", 0.5051, 0.5331, 0.8696], ["O", 0.3355, 0.2059, 0.9649], ["O", 0.7066, 0.8775, 0.9629], ["O", 0.4929, 0.6632, 0.9148], ["O", 0.7128, 0.2177, 0.8087], ["Si", 0.3031, 0.7842, 0.6919], ["Si", 0.3807, 0.8618, 0.8485], ["O", 0.5077, 0.4874, 0.7749], ["Si", 0.5945, 0.821, 0.6662], ["O", 0.8137, 0.6426, 0.6247], ["Si", 0.7384, 0.6704, 0.6915], ["O", 0.1458, 0.9872, 0.6642], ["O", 0.8154, 0.425, 0.7072], ["O", 0.051, 0.2182, 0.8717], ["O", 0.6593, 0.3229, 0.965], ["O", 0.9923, 0.1142, 0.6683], ["O", 0.429, 0.8706, 0.776], ["O", 0.9486, 0.336, 0.6702], ["O", 0.9572, 0.9511, 0.6256], ["O", 0.9013, 0.4827, 0.8189], ["Si", 0.7633, 0.0223, 0.7138], ["O", 0.8463, 0.1658, 0.6264], ["Si", 0.8445, 0.5764, 0.907], ["Si", 0.8385, 0.3657, 0.7931], ["O", 0.5076, 0.0389, 0.6296], ["O", 0.2414, 0.4166, 0.7868], ["O", 0.8276, 0.0694, 0.8404]]}, "structure_after_r2scan": {"lattice_angstrom": [[9.228, 5.328, 0.0], [-9.228, 5.328, 0.0], [0.0, 0.0, 46.31]], "sites_fractional": [["Si", 0.9994, 0.5003, 0.5899], ["Si", 0.1662, 0.8295, 0.5901], ["Si", 0.994, 0.9905, 0.5918], ["Si", 0.1602, 0.329, 0.5937], ["Si", 0.3277, 0.6636, 0.5913], ["Si", 0.3408, 0.1676, 0.593], ["Si", 0.5007, 0.4988, 0.5912], ["Si", 0.6598, 0.83, 0.5952], ["Si", 0.4983, 0.0038, 0.5941], ["Si", 0.6653, 0.3342, 0.5898], ["Si", 0.8317, 0.6649, 0.5896], ["Si", 0.8346, 0.1644, 0.5916], ["C", 0.1654, 0.6644, 0.5759], ["C", 0.3326, 0.9989, 0.5784], ["C", 0.1661, 0.1634, 0.581], ["C", 0.3308, 0.4961, 0.5799], ["C", 0.4974, 0.8343, 0.5805], ["C", 0.4997, 0.3339, 0.5768], ["C", 0.6647, 0.6689, 0.5783], ["C", 0.8284, 0.9947, 0.579], ["C", 0.6668, 0.1664, 0.5792], ["C", 0.8322, 0.4981, 0.577], ["C", 0.9994, 0.8298, 0.5774], ["C", 0.9987, 0.3321, 0.5779], ["Si", 0.1666, 0.6663, 0.5364], ["Si", 0.3335, 0.9998, 0.5377], ["Si", 0.1668, 0.1661, 0.5386], ["Si", 0.3325, 0.4987, 0.5381], ["Si", 0.4998, 0.8341, 0.5385], ["Si", 0.4997, 0.3334, 0.5369], ["Si", 0.6662, 0.668, 0.5376], ["Si", 0.8316, 0.9981, 0.538], ["Si", 0.6666, 0.1664, 0.5378], ["Si", 0.8331, 0.4993, 0.5367], ["Si", 0.9999, 0.8327, 0.537], ["Si", 0.0, 0.3332, 0.5374], ["C", 0.1667, 0.5, 0.5239], ["C", 0.3333, 0.8333, 0.5239], ["C", 0.1667, 1.0, 0.5239], ["C", 0.3333, 0.3333, 0.5239], ["C", 0.5, 0.6667, 0.5239], ["C", 0.5, 0.1667, 0.5239], ["C", 0.6667, 0.5, 0.5239], ["C", 0.8333, 0.8333, 0.5239], ["C", 0.6667, 1.0, 0.5239], ["C", 0.8333, 0.3333, 0.5239], ["C", 0.0, 0.6667, 0.5239], ["C", 0.0, 0.1667, 0.5239], ["Si", 0.1667, 0.5, 0.483], ["Si", 0.3333, 0.8333, 0.483], ["Si", 0.1667, 1.0, 0.483], ["Si", 0.3333, 0.3333, 0.483], ["Si", 0.5, 0.6667, 0.483], ["Si", 0.5, 0.1667, 0.483], ["Si", 0.6667, 0.5, 0.483], ["Si", 0.8333, 0.8333, 0.483], ["Si", 0.6667, 1.0, 0.483], ["Si", 0.8333, 0.3333, 0.483], ["Si", 0.0, 0.6667, 0.483], ["Si", 0.0, 0.1667, 0.483], ["C", 0.1667, 0.6667, 0.4694], ["C", 0.3333, 0.0, 0.4694], ["C", 0.1667, 0.1667, 0.4694], ["C", 0.3333, 0.5, 0.4694], ["C", 0.5, 0.8333, 0.4694], ["C", 0.5, 0.3333, 0.4694], ["C", 0.6667, 0.6667, 0.4694], ["C", 0.8333, 0.0, 0.4694], ["C", 0.6667, 0.1667, 0.4694], ["C", 0.8333, 0.5, 0.4694], ["C", 0.0, 0.8333, 0.4694], ["C", 0.0, 0.3333, 0.4694], ["Si", 0.1667, 0.6667, 0.4286], ["Si", 0.3333, 0.0, 0.4286], ["Si", 0.1667, 0.1667, 0.4286], ["Si", 0.3333, 0.5, 0.4286], ["Si", 0.5, 0.8333, 0.4286], ["Si", 0.5, 0.3333, 0.4286], ["Si", 0.6667, 0.6667, 0.4286], ["Si", 0.8333, 0.0, 0.4286], ["Si", 0.6667, 0.1667, 0.4286], ["Si", 0.8333, 0.5, 0.4286], ["Si", 0.0, 0.8333, 0.4286], ["Si", 0.0, 0.3333, 0.4286], ["C", 1.0, 0.5, 0.4152], ["C", 0.1667, 0.8333, 0.4152], ["C", 0.0, 0.0, 0.4152], ["C", 0.1667, 0.3333, 0.4152], ["C", 0.3333, 0.6667, 0.4152], ["C", 0.3333, 0.1667, 0.4152], ["C", 0.5, 0.5, 0.4152], ["C", 0.6667, 0.8333, 0.4152], ["C", 0.5, 1.0, 0.4152], ["C", 0.6667, 0.3333, 0.4152], ["C", 0.8333, 0.6667, 0.4152], ["C", 0.8333, 0.1667, 0.4152], ["Si", 1.0, 0.5, 0.3743], ["Si", 0.1667, 0.8333, 0.3743], ["Si", 0.0, 0.0, 0.3743], ["Si", 0.1667, 0.3333, 0.3743], ["Si", 0.3333, 0.6667, 0.3743], ["Si", 0.3333, 0.1667, 0.3743], ["Si", 0.5, 0.5, 0.3743], ["Si", 0.6667, 0.8333, 0.3743], ["Si", 0.5, 1.0, 0.3743], ["Si", 0.6667, 0.3333, 0.3743], ["Si", 0.8333, 0.6667, 0.3743], ["Si", 0.8333, 0.1667, 0.3743], ["C", 0.1667, 0.6667, 0.3607], ["C", 0.3333, 0.0, 0.3607], ["C", 0.1667, 0.1667, 0.3607], ["C", 0.3333, 0.5, 0.3607], ["C", 0.5, 0.8333, 0.3607], ["C", 0.5, 0.3333, 0.3607], ["C", 0.6667, 0.6667, 0.3607], ["C", 0.8333, 0.0, 0.3607], ["C", 0.6667, 0.1667, 0.3607], ["C", 0.8333, 0.5, 0.3607], ["C", 0.0, 0.8333, 0.3607], ["C", 0.0, 0.3333, 0.3607], ["H", 0.1667, 0.6667, 0.3376], ["H", 0.3333, 0.0, 0.3376], ["H", 0.1667, 0.1667, 0.3376], ["H", 0.3333, 0.5, 0.3376], ["H", 0.5, 0.8333, 0.3376], ["H", 0.5, 0.3333, 0.3376], ["H", 0.6667, 0.6667, 0.3376], ["H", 0.8333, 0.0, 0.3376], ["H", 0.6667, 0.1667, 0.3376], ["H", 0.8333, 0.5, 0.3376], ["H", 0.0, 0.8333, 0.3376], ["H", 0.0, 0.3333, 0.3376], ["Si", 0.0078, 0.5004, 0.9986], ["Si", 0.1619, 0.8318, 0.9993], ["Si", 0.9999, 0.0023, 0.0015], ["Si", 0.1691, 0.3368, 0.9998], ["Si", 0.3322, 0.6653, 0.9991], ["Si", 0.3312, 0.1707, 0.9989], ["Si", 0.5006, 0.5014, 0.0067], ["Si", 0.6725, 0.8431, 0.9981], ["Si", 0.4967, 0.0018, 0.9994], ["Si", 0.6702, 0.3329, 0.9992], ["Si", 0.8416, 0.6695, 0.9997], ["Si", 0.8363, 0.1678, 0.0014], ["C", 0.1684, 0.6693, 0.0135], ["C", 0.3299, 0.0019, 0.0124], ["C", 0.1676, 0.1696, 0.0135], ["C", 0.3357, 0.5017, 0.0148], ["C", 0.5012, 0.8346, 0.0116], ["C", 0.5028, 0.3343, 0.013], ["C", 0.6705, 0.6707, 0.0109], ["C", 0.8337, 0.0009, 0.0153], ["C", 0.6667, 0.1665, 0.0133], ["C", 0.8371, 0.5, 0.0122], ["C", 0.0006, 0.836, 0.0145], ["C", 0.0022, 0.3348, 0.014], ["Si", 0.1668, 0.6674, 0.0539], ["Si", 0.3316, 0.9997, 0.0537], ["Si", 0.1664, 0.1669, 0.0542], ["Si", 0.333, 0.5, 0.0553], ["Si", 0.5003, 0.8339, 0.0534], ["Si", 0.5001, 0.3326, 0.0547], ["Si", 0.6678, 0.6682, 0.0544], ["Si", 0.8329, 0.0001, 0.0549], ["Si", 0.6669, 0.1665, 0.0541], ["Si", 0.835, 0.4997, 0.0536], ["Si", 0.0006, 0.8337, 0.0546], ["Si", 0.0003, 0.3335, 0.0543], ["C", 0.1667, 0.5, 0.0678], ["C", 0.3333, 0.8333, 0.0678], ["C", 0.1667, 1.0, 0.0678], ["C", 0.3333, 0.3333, 0.0678], ["C", 0.5, 0.6667, 0.0678], ["C", 0.5, 0.1667, 0.0678], ["C", 0.6667, 0.5, 0.0678], ["C", 0.8333, 0.8333, 0.0678], ["C", 0.6667, 1.0, 0.0678], ["C", 0.8333, 0.3333, 0.0678], ["C", 0.0, 0.6667, 0.0678], ["C", 0.0, 0.1667, 0.0678], ["Si", 0.1667, 0.5, 0.1087], ["Si", 0.3333, 0.8333, 0.1087], ["Si", 0.1667, 1.0, 0.1087], ["Si", 0.3333, 0.3333, 0.1087], ["Si", 0.5, 0.6667, 0.1087], ["Si", 0.5, 0.1667, 0.1087], ["Si", 0.6667, 0.5, 0.1087], ["Si", 0.8333, 0.8333, 0.1087], ["Si", 0.6667, 1.0, 0.1087], ["Si", 0.8333, 0.3333, 0.1087], ["Si", 0.0, 0.6667, 0.1087], ["Si", 0.0, 0.1667, 0.1087], ["C", 0.1667, 0.6667, 0.1224], ["C", 0.3333, 0.0, 0.1224], ["C", 0.1667, 0.1667, 0.1224], ["C", 0.3333, 0.5, 0.1224], ["C", 0.5, 0.8333, 0.1224], ["C", 0.5, 0.3333, 0.1224], ["C", 0.6667, 0.6667, 0.1224], ["C", 0.8333, 0.0, 0.1224], ["C", 0.6667, 0.1667, 0.1224], ["C", 0.8333, 0.5, 0.1224], ["C", 0.0, 0.8333, 0.1224], ["C", 0.0, 0.3333, 0.1224], ["Si", 0.1667, 0.6667, 0.1631], ["Si", 0.3333, 0.0, 0.1631], ["Si", 0.1667, 0.1667, 0.1631], ["Si", 0.3333, 0.5, 0.1631], ["Si", 0.5, 0.8333, 0.1631], ["Si", 0.5, 0.3333, 0.1631], ["Si", 0.6667, 0.6667, 0.1631], ["Si", 0.8333, 0.0, 0.1631], ["Si", 0.6667, 0.1667, 0.1631], ["Si", 0.8333, 0.5, 0.1631], ["Si", 0.0, 0.8333, 0.1631], ["Si", 0.0, 0.3333, 0.1631], ["C", 1.0, 0.5, 0.1766], ["C", 0.1667, 0.8333, 0.1766], ["C", 0.0, 0.0, 0.1766], ["C", 0.1667, 0.3333, 0.1766], ["C", 0.3333, 0.6667, 0.1766], ["C", 0.3333, 0.1667, 0.1766], ["C", 0.5, 0.5, 0.1766], ["C", 0.6667, 0.8333, 0.1766], ["C", 0.5, 1.0, 0.1766], ["C", 0.6667, 0.3333, 0.1766], ["C", 0.8333, 0.6667, 0.1766], ["C", 0.8333, 0.1667, 0.1766], ["Si", 1.0, 0.5, 0.2175], ["Si", 0.1667, 0.8333, 0.2175], ["Si", 0.0, 0.0, 0.2175], ["Si", 0.1667, 0.3333, 0.2175], ["Si", 0.3333, 0.6667, 0.2175], ["Si", 0.3333, 0.1667, 0.2175], ["Si", 0.5, 0.5, 0.2175], ["Si", 0.6667, 0.8333, 0.2175], ["Si", 0.5, 1.0, 0.2175], ["Si", 0.6667, 0.3333, 0.2175], ["Si", 0.8333, 0.6667, 0.2175], ["Si", 0.8333, 0.1667, 0.2175], ["C", 0.1667, 0.6667, 0.2311], ["C", 0.3333, 0.0, 0.2311], ["C", 0.1667, 0.1667, 0.2311], ["C", 0.3333, 0.5, 0.2311], ["C", 0.5, 0.8333, 0.2311], ["C", 0.5, 0.3333, 0.2311], ["C", 0.6667, 0.6667, 0.2311], ["C", 0.8333, 0.0, 0.2311], ["C", 0.6667, 0.1667, 0.2311], ["C", 0.8333, 0.5, 0.2311], ["C", 0.0, 0.8333, 0.2311], ["C", 0.0, 0.3333, 0.2311], ["H", 0.1667, 0.6667, 0.2542], ["H", 0.3333, 0.0, 0.2542], ["H", 0.1667, 0.1667, 0.2542], ["H", 0.3333, 0.5, 0.2542], ["H", 0.5, 0.8333, 0.2542], ["H", 0.5, 0.3333, 0.2542], ["H", 0.6667, 0.6667, 0.2542], ["H", 0.8333, 0.0, 0.2542], ["H", 0.6667, 0.1667, 0.2542], ["H", 0.8333, 0.5, 0.2542], ["H", 0.0, 0.8333, 0.2542], ["H", 0.0, 0.3333, 0.2542], ["Si", 0.099, 0.3475, 0.7651], ["Si", 0.1546, 0.6253, 0.7429], ["Si", 0.0526, 0.2058, 0.9067], ["O", 0.3125, 0.6317, 0.9654], ["O", 0.9857, 0.0058, 0.9664], ["Si", 0.1573, 0.6606, 0.6385], ["O", 0.4114, 0.3645, 0.8241], ["O", 0.4593, 0.8877, 0.9165], ["Si", 0.1216, 0.8894, 0.8427], ["O", 0.8822, 0.5377, 0.8747], ["O", 0.6084, 0.6936, 0.6856], ["O", 0.02, 0.6467, 0.734], ["O", 0.695, 0.9668, 0.792], ["O", 0.263, 0.898, 0.8588], ["O", 0.959, 0.31, 0.7842], ["O", 0.989, 0.7047, 0.9214], ["O", 0.1644, 0.6712, 0.6728], ["O", 0.2975, 0.6534, 0.626], ["O", 0.5453, 0.9798, 0.8394], ["O", 0.1077, 0.4577, 0.7406], ["O", 0.5617, 0.6405, 0.8141], ["Si", 0.5397, 0.5369, 0.9032], ["O", 0.2984, 0.1943, 0.7796], ["O", 0.1862, 0.6728, 0.7763], ["O", 0.6373, 0.8172, 0.6311], ["O", 0.0707, 0.3512, 0.9205], ["O", 0.3869, 0.1813, 0.6266], ["O", 0.8928, 0.9805, 0.7226], ["O", 0.3083, 0.7526, 0.8194], ["O", 0.63, 0.9352, 0.7351], ["O", 0.1864, 0.0791, 0.7161], ["Si", 0.054, 0.0591, 0.7366], ["Si", 0.9864, 0.232, 0.649], ["O", 0.6942, 0.5193, 0.6723], ["Si", 0.8048, 0.2846, 0.6891], ["O", 0.8074, 0.4219, 0.924], ["Si", 0.8484, 0.5254, 0.7338], ["Si", 0.2671, 0.0428, 0.6904], ["O", 0.1822, 0.1743, 0.9162], ["Si", 0.336, 0.2136, 0.9295], ["O", 0.0745, 0.1323, 0.8138], ["Si", 0.9934, 0.0902, 0.8454], ["O", 0.9912, 0.7301, 0.8355], ["O", 0.1332, 0.3186, 0.629], ["O", 0.8051, 0.4329, 0.7647], ["B", 0.7074, 0.3036, 0.9376], ["O", 0.7045, 0.5256, 0.8347], ["B", 0.9987, 0.7352, 0.95], ["O", 0.7708, 0.6208, 0.7236], ["O", 0.8428, 0.1545, 0.9664], ["O", 0.7113, 0.5975, 0.9077], ["B", 0.5524, 0.6142, 0.7847], ["O", 0.164, 0.8055, 0.625], ["O", 0.0485, 0.9718, 0.7658], ["Si", 0.6961, 0.0554, 0.8205], ["B", 0.3101, 0.7638, 0.7904], ["Si", 0.3892, 0.7198, 0.9057], ["O", 0.8814, 0.809, 0.6769], ["Si", 0.9931, 0.9578, 0.6599], ["O", 0.6629, 0.2129, 0.6688], ["Si", 0.5824, 0.8715, 0.7671], ["O", 0.0368, 0.9689, 0.8567], ["O", 0.8984, 0.0621, 0.9182], ["O", 0.1887, 0.9622, 0.8116], ["O", 0.4451, 0.803, 0.6731], ["O", 0.7198, 0.9668, 0.6801], ["Si", 0.8696, 0.5653, 0.8409], ["Si", 0.5479, 0.5134, 0.8363], ["Si", 0.487, 0.0353, 0.9308], ["O", 0.868, 0.6803, 0.9649], ["O", 0.0853, 0.2151, 0.7467], ["Si", 0.1631, 0.4886, 0.9448], ["O", 0.0305, 0.4979, 0.9637], ["O", 0.2295, 0.6082, 0.9174], ["O", 0.6491, 0.171, 0.9248], ["O", 0.4538, 0.3806, 0.9202], ["O", 0.5258, 0.501, 0.6265], ["Si", 0.6716, 0.5065, 0.6386], ["O", 0.3883, 0.7409, 0.871], ["O", 0.1843, 0.3638, 0.9656], ["O", 0.4192, 0.1686, 0.6776], ["O", 0.6581, 0.3505, 0.6266], ["O", 0.1303, 0.8157, 0.9641], ["O", 0.8094, 0.1819, 0.7145], ["O", 0.5737, 0.7163, 0.7653], ["O", 0.4783, 0.0038, 0.9651], ["Si", 0.8541, 0.0209, 0.9513], ["O", 0.3053, 0.9215, 0.7006], ["Si", 0.1491, 0.0629, 0.7928], ["O", 0.0126, 0.5209, 0.6253], ["Si", 0.3622, 0.3578, 0.7906], ["O", 0.2959, 0.7024, 0.7226], ["O", 0.3804, 0.0938, 0.9197], ["Si", 0.5138, 0.1703, 0.6489], ["O", 0.5057, 0.5208, 0.8691], ["O", 0.3331, 0.1983, 0.9646], ["O", 0.7049, 0.8741, 0.9629], ["O", 0.4943, 0.653, 0.9142], ["O", 0.7134, 0.2078, 0.8079], ["Si", 0.3079, 0.7774, 0.692], ["Si", 0.3813, 0.8497, 0.8477], ["O", 0.5088, 0.4768, 0.7742], ["Si", 0.5991, 0.8166, 0.6659], ["O", 0.8143, 0.6403, 0.6245], ["Si", 0.7437, 0.6662, 0.6915], ["O", 0.1503, 0.9787, 0.6648], ["O", 0.8204, 0.4201, 0.707], ["O", 0.0497, 0.2075, 0.8716], ["O", 0.659, 0.3208, 0.9645], ["O", 0.9996, 0.1106, 0.6681], ["O", 0.4295, 0.8589, 0.775], ["O", 0.9527, 0.3303, 0.6705], ["O", 0.9643, 0.9489, 0.6256], ["O", 0.9046, 0.4708, 0.8189], ["Si", 0.7657, 0.0151, 0.7135], ["O", 0.8501, 0.1615, 0.6265], ["Si", 0.8461, 0.567, 0.9068], ["Si", 0.8408, 0.3563, 0.7927], ["O", 0.5088, 0.0345, 0.6293], ["O", 0.2428, 0.4086, 0.7853], ["O", 0.8282, 0.0593, 0.8397]]}, "definitions": "The barrier for holes is the channel's valence edge less the insulator's, and that for electrons is the insulator's conduction edge less the channel's. By our own rule, the glass's valence edge passes over one filled level for every 20 anions, which in oxides usually puts it 0.2 to 0.7 eV under the highest, and with nitrogen can put it further. Its conduction edge passes over up to as many empty levels that are spread over fewer than ten atoms.", "run_times": ["r²SCAN and HSE06 on the channel's crystal (8 atoms): 8 s on 16 vCPUs (Intel Xeon).", "melt, quench and vibrations of the glass with PET-MAD, 6 runs (118 atoms): 2,269 to 2,342 s each on 4 vCPUs (AMD EPYC).", "r²SCAN relaxation of the glass in the DFT code, 6 runs (118 atoms): 123 to 298 s each on 16 vCPUs (AMD EPYC).", "levels of the glass in the DFT code, once with HSE06 and twice with dielectric-dependent PBE0, 6 runs (118 atoms): 240 to 403 s each on 16 vCPUs (AMD EPYC, Intel Xeon).", "melt and quench of the insulator on the channel with PET-MAD, 10 runs (289 atoms): 617 to 1,754 s each on 16 vCPUs (AMD EPYC, Intel Xeon).", "r²SCAN relaxation of the stack in the DFT code, 10 runs (385 atoms): 186 to 475 s each on 16 vCPUs (Intel Xeon)."]}